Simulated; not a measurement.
{"series": "Pb adatoms on faces of Ag", "what_changes": "the face", "about": "These values are gathered from the members' own records, and the series may have further members that aren't given here. A pair of members is compared in the methods that have both. The methods disagree on it if two put it in opposite orders, each by more than any stated margin, and it's otherwise too close to tell if one is within that margin. Signs are counted likewise. A percentage is null where the mean size is within the margin. Agreement between methods doesn't show that they're right.", "quantities": [{"quantity": "barrier for hopping, in the easiest direction, in eV", "methods_and_checks": ["Plane-wave PAW in the DFT code. Sites and paths were searched on a learned potential that was corrected to each member's first method, and were converged in every semilocal one, while any hybrid's values are single points. A barrier for hopping is the highest saddle on the lowest route that was found from the adatom's lowest site to a copy of it, less that site's energy. On flat faces, mostly of metals, r²SCAN+rVV10's barriers have a median error of 26% against 87 measurements, which misses our mark of 20%."], "members": [{"member": "Ag(100)", "r²SCAN+rVV10": 0.494, "PBEsol": 0.503, "RPBE": 0.414}, {"member": "Ag(110)", "r²SCAN+rVV10": 0.24, "PBEsol": 0.262, "RPBE": 0.193}, {"member": "Ag(111)", "r²SCAN+rVV10": 0.05, "PBEsol": 0.059, "RPBE": 0.034}], "agreement": {"margin": 0.02, "all methods": {"on_each_member's_sign": {"agree": 3, "disagree": 0}, "on_each_pair's_order": {"agree": 3, "disagree": 0}}, "PBEsol against r²SCAN+rVV10": {"on_each_member's_sign": {"agree": 3, "disagree": 0}, "on_each_pair's_order": {"agree": 3, "disagree": 0}, "mean_difference": 0.0133, "mean_absolute_difference_as_percent_of_the_mean_size": 5.1, "mean_absolute_difference_in_changes_between_members_as_percent_of_their_mean_size": 2.9}, "RPBE against r²SCAN+rVV10": {"on_each_member's_sign": {"agree": 3, "disagree": 0}, "on_each_pair's_order": {"agree": 3, "disagree": 0}, "mean_difference": -0.0477, "mean_absolute_difference_as_percent_of_the_mean_size": 18.2, "mean_absolute_difference_in_changes_between_members_as_percent_of_their_mean_size": 14.4}}}, {"quantity": "barrier for exchange with a surface atom, in eV", "methods_and_checks": ["Plane-wave PAW in the DFT code. Sites and paths were searched on a learned potential that was corrected to each member's first method, and were converged in every semilocal one, while any hybrid's values are single points. In an exchange the adatom takes a surface atom's place, and that atom becomes the adatom. On flat faces, mostly of metals, r²SCAN+rVV10's barriers have a median error of 26% against 87 measurements, which misses our mark of 20%."], "members": [{"member": "Ag(100)", "r²SCAN+rVV10": 0.659, "PBEsol": 0.693, "RPBE": 0.489}, {"member": "Ag(110)", "r²SCAN+rVV10": 0.297, "PBEsol": 0.334, "RPBE": 0.234}], "agreement": {"margin": 0.02, "all methods": {"on_each_member's_sign": {"agree": 2, "disagree": 0}, "on_each_pair's_order": {"agree": 1, "disagree": 0}}, "PBEsol against r²SCAN+rVV10": {"on_each_member's_sign": {"agree": 2, "disagree": 0}, "on_each_pair's_order": {"agree": 1, "disagree": 0}, "mean_difference": 0.0355, "mean_absolute_difference_as_percent_of_the_mean_size": 7.4, "mean_absolute_difference_in_changes_between_members_as_percent_of_their_mean_size": 0.8}, "RPBE against r²SCAN+rVV10": {"on_each_member's_sign": {"agree": 2, "disagree": 0}, "on_each_pair's_order": {"agree": 1, "disagree": 0}, "mean_difference": -0.117, "mean_absolute_difference_as_percent_of_the_mean_size": 24.4, "mean_absolute_difference_in_changes_between_members_as_percent_of_their_mean_size": 29.6}}}, {"quantity": "adsorption energy, in eV", "methods_and_checks": ["Plane-wave PAW in the DFT code. Sites and paths were searched on a learned potential that was corrected to each member's first method, and were converged in every semilocal one, while any hybrid's values are single points. An adsorption energy is from the clean slab and the free atom, and is negative where the atom binds. Against 26 measured adsorption energies of metal atoms, nearly all on metals, r²SCAN+rVV10's median error is 26% (0.53 eV; always guessing the measured median gives 15%), and it binds too strongly in 21. That misses our mark of 10%."], "members": [{"member": "Ag(100)", "r²SCAN+rVV10": -3.206, "PBEsol": -3.428, "RPBE": -2.516}, {"member": "Ag(110)", "r²SCAN+rVV10": -3.536, "PBEsol": -3.757, "RPBE": -2.708}, {"member": "Ag(111)", "r²SCAN+rVV10": -2.771, "PBEsol": -3.025, "RPBE": -2.106}], "agreement": {"margin": 0.02, "all methods": {"on_each_member's_sign": {"agree": 3, "disagree": 0}, "on_each_pair's_order": {"agree": 3, "disagree": 0}}, "PBEsol against r²SCAN+rVV10": {"on_each_member's_sign": {"agree": 3, "disagree": 0}, "on_each_pair's_order": {"agree": 3, "disagree": 0}, "mean_difference": -0.232, "mean_absolute_difference_as_percent_of_the_mean_size": 7.3, "mean_absolute_difference_in_changes_between_members_as_percent_of_their_mean_size": 4.3}, "RPBE against r²SCAN+rVV10": {"on_each_member's_sign": {"agree": 3, "disagree": 0}, "on_each_pair's_order": {"agree": 3, "disagree": 0}, "mean_difference": 0.728, "mean_absolute_difference_as_percent_of_the_mean_size": 22.9, "mean_absolute_difference_in_changes_between_members_as_percent_of_their_mean_size": 21.3}}}]}